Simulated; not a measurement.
{"formula": "NbTe2", "space_group": "P-3m1", "property": "relaxed structure and formation energy", "method": {"name": "r²SCAN+rVV10", "program": "dft", "known_error": "On layered crystals in our tests, it missed measured formation enthalpies by 0.08 eV per atom and volumes by 1.9% on average. Its competing phases and elements may have used any of our builds. Put on one zero, their energies agreed within 0.13 meV per atom in nine of ten, but about one magnetic run in fifty ended in another state."}, "notes": ["The values with spin–orbit coupling rest on a further run, with no atom moved and the spins started along c. All the others leave it out.", "The hull is built from a list of measured and predicted phases of these elements, in the same method. Most of those were relaxed by a learned potential and then loosely by DFT, which in a few left the potential's cell as it was.", "In our tests the cohesive energies of 22 transition metals missed by 0.4 eV per atom on average, and a compound carries its elements' errors in proportion.", "The states at the Fermi level are averaged over about 0.1 eV.", "The formation energy is relative to bcc Nb and trigonal Te.", "A real form can lie above another if it is made at high pressure or temperature. DFT can also misrank two forms, as r²SCAN puts rutile above anatase, and hcp Co above bcc."], "caution": "Some of these results are doubtful; see the notes after them.", "values": {"formation_energy_eV_per_atom": -0.513, "energy_above_hull_meV_per_atom": 33, "cohesive_energy_eV_per_atom": 4.44, "band_gap_eV": 0.0, "states_at_fermi_level_per_eV_per_atom": 0.57, "unenhanced_sommerfeld_coefficient_mJ_per_K2_per_mol_of_atoms": 1.35, "density_g_per_cm3": 7.09, "volume_Å3_per_atom": 27.19, "magnetic_order": "antiferromagnetic", "kind_of_order_is_decided_in_this_method": false, "net_moment_μB_per_formula_unit": 0.0, "formation_energy_with_spin_orbit_eV_per_atom": -0.509, "band_gap_with_spin_orbit_eV": 0.0, "states_at_fermi_level_with_spin_orbit_per_eV_per_atom": 0.59, "dimensions_of_bonding": 2, "is_polar": false, "nearest_neighbours_Å": {"Nb–Te": 2.8}, "neighbours": {"Nb": "6 Te at 2.80 Å [NbTe₆ octahedron, angles 83 to 97°]", "Te": "3 Nb at 2.80 Å"}, "shortest_distances_of_other_pairs_Å": {"Nb–Nb": 3.7}, "lowest_mixture_of_other_formulas": [{"formula": "Nb5Te8", "space_group": "P312", "share_of_atoms": 0.619, "formation_energy_eV_per_atom": -0.535, "structure_is_by_analogy": true}, {"formula": "NbTe3", "space_group": "Cmcm", "share_of_atoms": 0.381, "formation_energy_eV_per_atom": -0.429, "structure_is_from": "Alexandria"}], "energy_above_that_mixture_meV_per_atom": -19}, "measured": ["Measured on NbTe2 (C2/m): Sommerfeld coefficient 1 mJ/(K²·mol of atoms).", "Measured on NbTe2 (phase not stated): band gap 0 eV (metallic, no gap).", "Measured on NbTe2 (C2/m): band gap 0 eV (a metal, no gap).", "Measured on NbTe2 (hexagonal): density 7.62 g/cm³.", "Measured on NbTe2 (C2/m): density 7.6 g/cm³.", "Measured on NbTe2 (hexagonal): density 7.6 g/cm³ (298 K).", "Measured on NbTe2 (C2/m): volume 26.20 Å³/atom (diffraction)."], "structure": {"cell": {"a": 3.696, "c": 6.895}, "sites": [["Nb", "1a", 0, 0, 0], ["Te", "2d", "1/3", "2/3", 0.263]], "relaxed_in": "r²SCAN+rVV10", "before_relaxation": {"source": "a calculated one from the Materials Project", "space_group": "P-3m1", "cell": {"a": 3.72, "c": 7.148}, "sites": [["Nb", "1a", 0, 0, 0], ["Te", "2d", "1/3", "2/3", 0.2544]]}}, "notes_on_the_results": {"notes": ["A learned potential took the relaxation's first steps, and DFT finished it. Its relaxation looked for no distortion of lower symmetry, except any that an order of spins or orbitals brings. A separate calculation of its harmonic phonons, in the same method, gave an imaginary mode. That may mean that the crystal would distort at 0 K, but in a metal or a magnet it can also be only an error of that calculation. These values are for the structure as given.", "Through its 6 Te, Nb shares edges with 6 Nb.", "The strongest bonds, judged by their lengths, form layers, and the shortest contact between those is Te–Te at 3.90 Å.", "The crystal lies 33 meV per atom above another structure of this formula, a measured one (COD 2310357) in space group C2/m. That structure has a formation energy of −0.547 eV per atom and 26.6 Å³ per atom, and is listed with 9 atoms in its primitive cell. On its own mesh of k-points, that structure's gap is zero in r²SCAN+rVV10.", "The relaxed crystal is itself among the listed phases, one from the Materials Project, and the Materials Project or the COD lists a sample in its space group.", "The magnetic order is undecided, since the lowest states are too close to rank with confidence. Only some starts reach its moments, and DFT often gives such a metal moments that the real one lacks, so this one's may not be real."]}, "run_times": {"relaxation_and_ground_state": ["r²SCAN+rVV10 single point, 8 runs: from 5 s (3 atoms, 648 k-points, spin-polarised, light settings) to 25 s (6 atoms, 324 k-points, spin-polarised, light settings) on 4 vCPUs, summing to 88 s.", "r²SCAN+rVV10 relaxation, 2 runs (3 atoms, spin-polarised): 5 s (3,087 k-points, 6 steps) and 5 s (576 k-points, 8 steps) on one H100 GPU.", "r²SCAN+rVV10 relaxation, 3 runs (3 atoms): from 30 s (576 k-points, spin-polarised, 8 steps) to 40 s (3,240 k-points, spin-polarised, 6 steps) on 4 vCPUs, summing to 1.7 min.", "r²SCAN+rVV10 relaxation, 4 runs: from 14 s (3 atoms, 3,087 k-points, 6 steps) to 58 s (3 atoms, 3,087 k-points, spin-polarised, 6 steps) on 16 vCPUs (AMD EPYC), summing to 2.6 min.", "r²SCAN+rVV10 single point with band energies (6 atoms, 1,620 k-points, bands at 165 k-points, spin-polarised): 16 s on 16 vCPUs (AMD EPYC).", "r²SCAN+rVV10 single point with density of states (6 atoms, 144 k-points, 1,152-point k-mesh for the density of states, spin-polarised): 5 s on 16 vCPUs (AMD EPYC).", "r²SCAN+rVV10+SOC single point with density of states (6 atoms, 144 k-points, 1,152-point k-mesh for the density of states): 44 s on 16 vCPUs (AMD EPYC).", "Together these used 72 vCPU-minutes and 10 s of an H100."]}}